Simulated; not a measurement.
{"formula": "Ag5(PO4)Se", "space_group": "P4/nmm", "property": "point defect", "of": {"defect": "O on Se's site"}, "method": {"name": "r²SCAN supercell at one k-point, searched from several starting structures in PBEsol, corrected for its size, and set against HSE06's band edges", "program": "VASP 6.6.1, with our DFT code for the band edges and the permittivity, and pydefect 0.10.1 for the correction"}, "notes": ["Charges from +2 to −2 were calculated, in a supercell of 66 atoms whose images lie 9.7 Å apart. There, at one mean-value k-point, away from Γ, VASP relaxed 19 defect structures with PBEsol, and then, with r²SCAN, the best at each charge that the defect held. A relaxation stops, often at its first step in the second functional, once it is predicted to gain under 4 meV more in the first or 8 meV in the second, and that gain is counted. One that runs out of steps may have up to 50 meV left. The size correction (after Kumagai and Oba) uses a static permittivity of 10.4 to 15.1 by axis.", "O₂ is taken as no richer than at 1000 K and 1 bar, and all else is at 0 K.", "The remaining notes are on the crystal's structure and ground state.", "r²SCAN puts Cu's and Ag's filled d levels too high, so such a compound's gap is typically 0.8 to 1.5 eV too narrow, and can close."], "caution": "Some of these results are doubtful; see the notes after them.", "values": {"host_band_gap_eV": 1.35, "stable_charges": [0, -1], "transition_levels": [{"charges": "0/-1", "above_valence_band_eV": 1.22, "below_conduction_band_eV": 0.13}], "formation_energy_with_fermi_level_at_valence_band_top_eV": {"0": 1.68, "-1": 2.91, "-2": 4.54}, "formation_energy_with_fermi_level_in_mid_gap_eV": 1.68, "growth_for_these_energies": {"favours_the_defect": "most", "chemical_potentials_from_elements_at_0_K_eV": {"O": -1.1, "Se": -0.84}, "in_equilibrium_with": ["elemental Ag", "O₂ gas at 1000 K and 1 bar", "solid Ag₃PO₄ (structure by analogy)"]}, "opposite_growth": {"chemical_potentials_from_elements_at_0_K_eV": {"O": -1.42, "Se": -0.04}, "in_equilibrium_with": ["solid Ag₂Se from the Materials Project", "solid AgPO₃ from the Materials Project"], "adds_to_formation_energy_eV": 1.11}, "unpaired_electrons": {"0": 0, "-1": 1}}, "structure": {"origin_choice": 2, "cell": {"a": 6.872, "c": 7.29}, "sites": [["Ag", "2c", 0.25, 0.25, 0.0308], ["Ag", "8j", 0.032, 0.032, 0.3053], ["P", "2a", 0.75, 0.25, 0], ["O", "8i", 0.25, 0.5656, 0.8775], ["Se", "2c", 0.25, 0.25, 0.5082]], "relaxed_in": "r²SCAN", "starting_structure": "a calculated one from the Materials Project"}, "ground_state": {"method": "r²SCAN", "program": "our DFT code", "energy_above_hull_meV_per_atom": 0, "magnetic_order": "none"}, "notes_on_the_results": {"notes": ["Aligned by the mean electrostatic potential, HSE06's valence-band top lies 0.53 eV below r²SCAN's, and its conduction-band bottom 0.22 eV above r²SCAN's, whose gap is 0.60 eV with the supercell's settings. Unless it is said below, a deep level stays put while those edges move, so its depth changes by that edge's shift.", "At a charge of 0, it has 4 Ag at 2.05 to 2.54 Å, where Se had 8 Ag at 2.58 to 3.06 Å (of which 4 Ag are now 3.15 to 3.74 Å away), and lies 1.0 Å off the site. At a charge of −1, with one unpaired electron and 32% of the atoms' spin on one O, it has 5 Ag at 2.15 to 2.42 Å, where Se had 8 Ag at 2.58 to 3.06 Å (of which 3 Ag are now 3.41 to 3.82 Å away), and lies 1.1 Å off the site, and one Ag atom has moved 1.5 Å towards the defect's site.", "At a charge of −2 it or the atoms near it can rearrange, but the best such structure that was found misses being stable by 0.29 eV where it comes nearest: it has 6 Ag at 2.30 to 2.47 Å, where Se had 8 Ag at 2.58 to 3.06 Å (of which 2 Ag are now 3.32 to 3.48 Å away), and lies 0.8 Å off the site, and 2 Ag atoms have moved 1.0 to 1.1 Å towards the defect's site.", "The level (0/−1) lies inside r²SCAN's own conduction band, and would leave the gap if it moved with that edge to HSE06's. An electron that might trap itself beside it wasn't sought. Only the nearest neighbours are listed, so longer bonds may be left out."], "on_the_method": {"known_error": "This sort of defect wasn't checked systematically, but donors' levels deeper than 0.1 eV were 0.4 eV from measured ones on average, and anion vacancies' 0.6 eV; formation energies were 0.5 eV off for Schottky and Frenkel pairs, nearly all in halides, and a like calculation of neutral oxygen vacancies was 0.8 eV off."}}, "run_times": {"this_property": ["Our DFT code, r²SCAN single point (22 atoms, 36 k-points): 24 s on 4 vCPUs (Intel Xeon).", "Our DFT code, HSE06 single point with band energies (22 atoms, 54 k-points, bands at 1 k-point): 3.4 min on 16 vCPUs (Intel Xeon).", "Our DFT code, r²SCAN single point with band energies (22 atoms, 54 k-points, bands at 4 k-points): 37 s on 4 vCPUs (Intel Xeon).", "Our DFT code, r²SCAN DFPT Γ-point phonons, permittivity and Born charges with their ground state (22 atoms, 5×5×5 k-mesh, 8×8×8 k-mesh for the density and further k-points of its own for the field's response): 18 s on one H100 GPU.", "pydefect, finite-size charge corrections, 18 runs: 2 s each on 4 vCPUs (Intel Xeon), summing to 36 s.", "Its runs, timed or not, include those on the perfect crystal, and any on an element, but not those behind its hull of competing phases."]}}